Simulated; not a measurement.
{"formula": "Sc2C", "space_group": "P-3m1", "property": "altermagnetism and spin splitting", "method": {"name": "r²SCAN", "program": "dft", "known_error": "Its classing of a given order agreed with a second analysis for all 137 antiferromagnets in our tests, so it is as sure as the calculated order and structure."}, "notes": ["The remaining notes are on the crystal's structure and ground state.", "A real form can lie above another if it is made at high pressure or temperature. DFT can also misrank two forms, as r²SCAN puts rutile above anatase, and hcp Co above bcc."], "caution": "The crystal's structure or ground state is in some doubt; see the notes after the results.", "structure": {"cell": {"a": 3.338, "c": 5.611}, "sites": [["Sc", "2d", "1/3", "2/3", 0.2185], ["C", "1a", 0, 0, 0]], "relaxed_in": "r²SCAN", "starting_structure": "a calculated one from the Materials Project"}, "values": {"is_altermagnet": false, "largest_spin_moment_within_a_sphere_μB": 0.1}, "ground_state": {"method": "r²SCAN", "program": "dft", "energy_above_hull_meV_per_atom": 25, "magnetic_order": "antiferromagnetic"}, "notes_on_the_results": {"notes": ["In the calculated order, spins are parallel out to 3.34 Å, and opposed in all of the Sc–Sc pairs at 3.70 Å and in none at 4.57 Å. The real crystal's pattern can be another.", "It isn't an altermagnet, since a translation takes one spin's atoms to the other's, which makes the two spins' bands the same at every k-point. None of the orders that were searched is one.", "The remaining notes are on the crystal's structure and ground state.", "The crystal lies 25 meV per atom above another structure of this formula, one built by analogy with a form of Lu₂C, in space group R-3m.", "Only some starts reach its moments, and DFT often gives such a metal moments that the real one lacks, so this one's may not be real."]}}